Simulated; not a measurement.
{"series": "Cl on O in β-Ga₂O₃", "what_changes": "the dopant's concentration, and with it the shape of its ordered array", "about": "These values are gathered from the members' own records, and the series may have further members that aren't given here. A pair of members is compared in the methods that have both. The methods disagree on it if two put it in opposite orders, each by more than any stated margin, and it's otherwise too close to tell if one is within that margin. Signs are counted likewise. A percentage is null where the mean size is within the margin. Agreement between methods doesn't show that they're right.", "quantities": [{"quantity": "free electrons for each dopant, with holes negative", "methods_and_checks": ["Plane-wave PAW calculations in VASP 6.6.1 (our patched build) of ordered supercells with the undoped lattice, on r²SCAN's structures (with rVV10 in a layered host), with no spin–orbit coupling. Our own script unfolds their bands onto the host's."], "members": [{"member": "1.11% of the O sites (6.3×10²⁰ cm⁻³)", "note": "It takes the site O 4i, beside 3 Ga (1 of them tetrahedral).", "r²SCAN": 1.0, "TASK": 1.0, "LAK": 1.0}, {"member": "1.67% of the O sites (9.5×10²⁰ cm⁻³)", "note": "It takes the site O 4i, beside 3 Ga (1 of them tetrahedral).", "HSE06": 1.0, "r²SCAN": 1.0, "TASK": 1.0, "LAK": 1.0}, {"member": "2.78% of the O sites (1.6×10²¹ cm⁻³)", "note": "It takes the site O 4i, beside 3 Ga (1 of them tetrahedral).", "HSE06": 1.0, "r²SCAN": 1.0, "TASK": 1.0, "LAK": 1.0}, {"member": "5.56% of the O sites (3.2×10²¹ cm⁻³)", "note": "It takes the site O 4i, beside 3 Ga (1 of them tetrahedral).", "HSE06": 1.0, "r²SCAN": 1.0, "TASK": 1.0, "LAK": 1.0}], "agreement": {"margin": 0.15, "all methods": {"on_each_member's_sign": {"agree": 4, "disagree": 0}, "on_each_pair's_order": {"agree": 0, "disagree": 0, "too_close_to_tell": 6}}, "TASK against r²SCAN": {"on_each_member's_sign": {"agree": 4, "disagree": 0}, "on_each_pair's_order": {"agree": 0, "disagree": 0, "too_close_to_tell": 6}, "mean_difference": 0.0, "mean_absolute_difference_as_percent_of_the_mean_size": 0.0, "mean_absolute_difference_in_changes_between_members_as_percent_of_their_mean_size": null}, "LAK against r²SCAN": {"on_each_member's_sign": {"agree": 4, "disagree": 0}, "on_each_pair's_order": {"agree": 0, "disagree": 0, "too_close_to_tell": 6}, "mean_difference": 0.0, "mean_absolute_difference_as_percent_of_the_mean_size": 0.0, "mean_absolute_difference_in_changes_between_members_as_percent_of_their_mean_size": null}, "HSE06 against r²SCAN": {"on_each_member's_sign": {"agree": 3, "disagree": 0}, "on_each_pair's_order": {"agree": 0, "disagree": 0, "too_close_to_tell": 3}, "mean_difference": 0.0, "mean_absolute_difference_as_percent_of_the_mean_size": 0.0, "mean_absolute_difference_in_changes_between_members_as_percent_of_their_mean_size": null}}}, {"quantity": "the change in the gap between the host's band edges, at the undoped lattice, in eV", "methods_and_checks": ["Plane-wave PAW calculations in VASP 6.6.1 (our patched build) of ordered supercells with the undoped lattice, on r²SCAN's structures (with rVV10 in a layered host), with no spin–orbit coupling. Our own script unfolds their bands onto the host's. None of these functionals has the carriers' dynamical screening, which narrows a real doped crystal's gap, and only the hybrid has part of their exchange. The gap's narrowing by carriers missed our check: for Si in β-Ga₂O₃ and Zn in GaAs, HSE06 gave only about 12% of that inferred from measurements, and the meta-GGAs about 5%. For 11 isovalent dopants in tetrahedral hosts and In₂O₃, HSE06's change of gap, with the lattice free, always had the measured sign, and a median error of 0.02 eV, or 18% (15 to 34% in the meta-GGAs). It missed our check on the differences between one host's dopants. The array's shape matters. For 147 dopants in two shapes of cell, scaled to one concentration, r²SCAN's change of gap differed by a median of 0.012 eV (28% of it), and for one in ten by over 0.04 eV, or more than its own size. The edges are the host's own, at a point 0.70 Å⁻¹ from Γ and at Γ, and each is the mean of any states that the dopant splits, at one k-point of the cell. Its own states, a split-off one or another valley may lie further into the gap."], "members": [{"member": "1.11% of the O sites (6.3×10²⁰ cm⁻³)", "note": "It takes the site O 4i, beside 3 Ga (1 of them tetrahedral).", "r²SCAN": 0.0, "TASK": -0.022, "LAK": 0.007}, {"member": "1.67% of the O sites (9.5×10²⁰ cm⁻³)", "note": "It takes the site O 4i, beside 3 Ga (1 of them tetrahedral).", "HSE06": -0.1, "r²SCAN": 0.002, "TASK": -0.03, "LAK": 0.012}, {"member": "2.78% of the O sites (1.6×10²¹ cm⁻³)", "note": "It takes the site O 4i, beside 3 Ga (1 of them tetrahedral).", "HSE06": -0.162, "r²SCAN": -0.004, "TASK": -0.051, "LAK": 0.013}, {"member": "5.56% of the O sites (3.2×10²¹ cm⁻³)", "note": "It takes the site O 4i, beside 3 Ga (1 of them tetrahedral).", "HSE06": -0.301, "r²SCAN": -0.024, "TASK": -0.118, "LAK": 0.009}], "agreement": {"margin": 0.01, "all methods": {"on_each_member's_sign": {"agree": 0, "disagree": 2, "too_close_to_tell": 2}, "on_each_pair's_order": {"agree": 0, "disagree": 0, "too_close_to_tell": 6}}, "TASK against r²SCAN": {"on_each_member's_sign": {"agree": 1, "disagree": 0, "too_close_to_tell": 3}, "on_each_pair's_order": {"agree": 3, "disagree": 0, "too_close_to_tell": 3}, "mean_difference": -0.0488, "mean_absolute_difference_as_percent_of_the_mean_size": null, "mean_absolute_difference_in_changes_between_members_as_percent_of_their_mean_size": 281.7}, "LAK against r²SCAN": {"on_each_member's_sign": {"agree": 0, "disagree": 0, "too_close_to_tell": 4}, "on_each_pair's_order": {"agree": 0, "disagree": 0, "too_close_to_tell": 6}, "mean_difference": 0.0168, "mean_absolute_difference_as_percent_of_the_mean_size": null, "mean_absolute_difference_in_changes_between_members_as_percent_of_their_mean_size": 103.7}, "HSE06 against r²SCAN": {"on_each_member's_sign": {"agree": 1, "disagree": 0, "too_close_to_tell": 2}, "on_each_pair's_order": {"agree": 2, "disagree": 0, "too_close_to_tell": 1}, "mean_difference": -0.179, "mean_absolute_difference_as_percent_of_the_mean_size": null, "mean_absolute_difference_in_changes_between_members_as_percent_of_their_mean_size": 673.1}}}, {"quantity": "the change in the gap once the lattice is free, in eV", "methods_and_checks": ["Plane-wave PAW calculations in VASP 6.6.1 (our patched build) of ordered supercells with the undoped lattice, on r²SCAN's structures (with rVV10 in a layered host), with no spin–orbit coupling. Our own script unfolds their bands onto the host's. None of these functionals has the carriers' dynamical screening, which narrows a real doped crystal's gap, and only the hybrid has part of their exchange. The gap's narrowing by carriers missed our check: for Si in β-Ga₂O₃ and Zn in GaAs, HSE06 gave only about 12% of that inferred from measurements, and the meta-GGAs about 5%. For 11 isovalent dopants in tetrahedral hosts and In₂O₃, HSE06's change of gap, with the lattice free, always had the measured sign, and a median error of 0.02 eV, or 18% (15 to 34% in the meta-GGAs). It missed our check on the differences between one host's dopants. The array's shape matters. For 147 dopants in two shapes of cell, scaled to one concentration, r²SCAN's change of gap differed by a median of 0.012 eV (28% of it), and for one in ten by over 0.04 eV, or more than its own size. The edges are the host's own, at a point 0.70 Å⁻¹ from Γ and at Γ, and each is the mean of any states that the dopant splits, at one k-point of the cell. Its own states, a split-off one or another valley may lie further into the gap. To that is added the undoped host's change of gap, in r²SCAN, under the strain that would free the doped cell."], "members": [{"member": "1.11% of the O sites (6.3×10²⁰ cm⁻³)", "note": "It takes the site O 4i, beside 3 Ga (1 of them tetrahedral).", "r²SCAN": -0.083, "TASK": -0.105, "LAK": -0.076}, {"member": "1.67% of the O sites (9.5×10²⁰ cm⁻³)", "note": "It takes the site O 4i, beside 3 Ga (1 of them tetrahedral).", "HSE06": -0.224, "r²SCAN": -0.123, "TASK": -0.154, "LAK": -0.112}, {"member": "2.78% of the O sites (1.6×10²¹ cm⁻³)", "note": "It takes the site O 4i, beside 3 Ga (1 of them tetrahedral).", "HSE06": -0.364, "r²SCAN": -0.206, "TASK": -0.253, "LAK": -0.189}, {"member": "5.56% of the O sites (3.2×10²¹ cm⁻³)", "note": "It takes the site O 4i, beside 3 Ga (1 of them tetrahedral).", "HSE06": -0.716, "r²SCAN": -0.439, "TASK": -0.534, "LAK": -0.407}], "agreement": {"margin": 0.01, "all methods": {"on_each_member's_sign": {"agree": 4, "disagree": 0}, "on_each_pair's_order": {"agree": 6, "disagree": 0}}, "TASK against r²SCAN": {"on_each_member's_sign": {"agree": 4, "disagree": 0}, "on_each_pair's_order": {"agree": 6, "disagree": 0}, "mean_difference": -0.0488, "mean_absolute_difference_as_percent_of_the_mean_size": 22.9, "mean_absolute_difference_in_changes_between_members_as_percent_of_their_mean_size": 20.4}, "LAK against r²SCAN": {"on_each_member's_sign": {"agree": 4, "disagree": 0}, "on_each_pair's_order": {"agree": 6, "disagree": 0}, "mean_difference": 0.0168, "mean_absolute_difference_as_percent_of_the_mean_size": 7.9, "mean_absolute_difference_in_changes_between_members_as_percent_of_their_mean_size": 7.0}, "HSE06 against r²SCAN": {"on_each_member's_sign": {"agree": 3, "disagree": 0}, "on_each_pair's_order": {"agree": 3, "disagree": 0}, "mean_difference": -0.179, "mean_absolute_difference_as_percent_of_the_mean_size": 69.8, "mean_absolute_difference_in_changes_between_members_as_percent_of_their_mean_size": 55.7}}}, {"quantity": "the Fermi level's depth into the conduction band, in eV", "methods_and_checks": ["Plane-wave PAW calculations in VASP 6.6.1 (our patched build) of ordered supercells with the undoped lattice, on r²SCAN's structures (with rVV10 in a layered host), with no spin–orbit coupling. Our own script unfolds their bands onto the host's. The rise of the absorption edge, or of the Fermi level over the valence edge, missed our check: for 10 donors in oxides and GaN, HSE06's was always above the measured one, by a median of 0.24 eV, or 82%, and the meta-GGAs' by 0.23 to 0.29 eV. It had the right order in 39 of the 41 pairs of one lab's samples that differ by over 0.05 eV. Between two shapes of cell, for 120 donors and acceptors in r²SCAN, the dopant's effect on the Fermi level differed by a median of 0.006 eV (2% of its depth), and for one in ten by over 0.04 eV (9%). Its effect on the mass differed by under 4% of the mass for nine in ten."], "members": [{"member": "1.11% of the O sites (6.3×10²⁰ cm⁻³)", "note": "It takes the site O 4i, beside 3 Ga (1 of them tetrahedral).", "r²SCAN": 0.837, "TASK": 0.773, "LAK": 0.817}, {"member": "1.67% of the O sites (9.5×10²⁰ cm⁻³)", "note": "It takes the site O 4i, beside 3 Ga (1 of them tetrahedral).", "HSE06": 1.062, "r²SCAN": 1.036, "TASK": 0.966, "LAK": 1.015}, {"member": "2.78% of the O sites (1.6×10²¹ cm⁻³)", "note": "It takes the site O 4i, beside 3 Ga (1 of them tetrahedral).", "HSE06": 1.427, "r²SCAN": 1.354, "TASK": 1.275, "LAK": 1.332}, {"member": "5.56% of the O sites (3.2×10²¹ cm⁻³)", "note": "It takes the site O 4i, beside 3 Ga (1 of them tetrahedral).", "HSE06": 1.931, "r²SCAN": 1.803, "TASK": 1.705, "LAK": 1.779}], "agreement": {"margin": 0.03, "all methods": {"on_each_member's_sign": {"agree": 4, "disagree": 0}, "on_each_pair's_order": {"agree": 6, "disagree": 0}}, "TASK against r²SCAN": {"on_each_member's_sign": {"agree": 4, "disagree": 0}, "on_each_pair's_order": {"agree": 6, "disagree": 0}, "mean_difference": -0.0778, "mean_absolute_difference_as_percent_of_the_mean_size": 6.2, "mean_absolute_difference_in_changes_between_members_as_percent_of_their_mean_size": 3.5}, "LAK against r²SCAN": {"on_each_member's_sign": {"agree": 4, "disagree": 0}, "on_each_pair's_order": {"agree": 6, "disagree": 0}, "mean_difference": -0.0218, "mean_absolute_difference_as_percent_of_the_mean_size": 1.7, "mean_absolute_difference_in_changes_between_members_as_percent_of_their_mean_size": 0.4}, "HSE06 against r²SCAN": {"on_each_member's_sign": {"agree": 3, "disagree": 0}, "on_each_pair's_order": {"agree": 3, "disagree": 0}, "mean_difference": 0.0757, "mean_absolute_difference_as_percent_of_the_mean_size": 5.4, "mean_absolute_difference_in_changes_between_members_as_percent_of_their_mean_size": 13.3}}}, {"quantity": "the electrons' optical mass, in free electron masses", "methods_and_checks": ["Plane-wave PAW calculations in VASP 6.6.1 (our patched build) of ordered supercells with the undoped lattice, on r²SCAN's structures (with rVV10 in a layered host), with no spin–orbit coupling. Our own script unfolds their bands onto the host's. The masses missed our check against measured plasma energies: for 10 pairs of host and dopant, HSE06's median error was 32%, and the meta-GGAs' 19 to 34%. In HSE06, Mo in In₂O₃ got no mass, and counts as a miss. P in Ge was within 1%, Sn in In₂O₃ about 10% too light, C in GaAs 45% too heavy, and Nb in SrTiO₃ 65% too light. Two labs' masses for Al in ZnO themselves differ by a factor of 1.8. Between two shapes of cell, for 120 donors and acceptors in r²SCAN, the dopant's effect on the Fermi level differed by a median of 0.006 eV (2% of its depth), and for one in ten by over 0.04 eV (9%). Its effect on the mass differed by under 4% of the mass for nine in ten."], "members": [{"member": "1.11% of the O sites (6.3×10²⁰ cm⁻³)", "note": "It takes the site O 4i, beside 3 Ga (1 of them tetrahedral).", "r²SCAN": 0.39, "TASK": 0.406, "LAK": 0.393}, {"member": "1.67% of the O sites (9.5×10²⁰ cm⁻³)", "note": "It takes the site O 4i, beside 3 Ga (1 of them tetrahedral).", "HSE06": 0.407, "r²SCAN": 0.429, "TASK": 0.441, "LAK": 0.431}, {"member": "2.78% of the O sites (1.6×10²¹ cm⁻³)", "note": "It takes the site O 4i, beside 3 Ga (1 of them tetrahedral).", "HSE06": 0.452, "r²SCAN": 0.487, "TASK": 0.496, "LAK": 0.486}, {"member": "5.56% of the O sites (3.2×10²¹ cm⁻³)", "note": "It takes the site O 4i, beside 3 Ga (1 of them tetrahedral).", "HSE06": 0.572, "r²SCAN": 0.632, "TASK": 0.646, "LAK": 0.626}], "agreement": {"margin": 0.05, "all methods": {"on_each_member's_sign": {"agree": 4, "disagree": 0}, "on_each_pair's_order": {"agree": 4, "disagree": 0, "too_close_to_tell": 2}}, "TASK against r²SCAN": {"on_each_member's_sign": {"agree": 4, "disagree": 0}, "on_each_pair's_order": {"agree": 5, "disagree": 0, "too_close_to_tell": 1}, "mean_difference": 0.0128, "mean_absolute_difference_as_percent_of_the_mean_size": 2.6, "mean_absolute_difference_in_changes_between_members_as_percent_of_their_mean_size": 2.9}, "LAK against r²SCAN": {"on_each_member's_sign": {"agree": 4, "disagree": 0}, "on_each_pair's_order": {"agree": 5, "disagree": 0, "too_close_to_tell": 1}, "mean_difference": -0.0005, "mean_absolute_difference_as_percent_of_the_mean_size": 0.6, "mean_absolute_difference_in_changes_between_members_as_percent_of_their_mean_size": 3.8}, "HSE06 against r²SCAN": {"on_each_member's_sign": {"agree": 3, "disagree": 0}, "on_each_pair's_order": {"agree": 2, "disagree": 0, "too_close_to_tell": 1}, "mean_difference": -0.039, "mean_absolute_difference_as_percent_of_the_mean_size": 7.6, "mean_absolute_difference_in_changes_between_members_as_percent_of_their_mean_size": 18.7}}}, {"quantity": "the electrons' optical mass over that of the undoped host's rigid bands with as many, less one, in %", "methods_and_checks": ["Plane-wave PAW calculations in VASP 6.6.1 (our patched build) of ordered supercells with the undoped lattice, on r²SCAN's structures (with rVV10 in a layered host), with no spin–orbit coupling. Our own script unfolds their bands onto the host's. Between two shapes of cell, for 120 donors and acceptors in r²SCAN, the dopant's effect on the Fermi level differed by a median of 0.006 eV (2% of its depth), and for one in ten by over 0.04 eV (9%). Its effect on the mass differed by under 4% of the mass for nine in ten."], "members": [{"member": "1.11% of the O sites (6.3×10²⁰ cm⁻³)", "note": "It takes the site O 4i, beside 3 Ga (1 of them tetrahedral).", "r²SCAN": 0.0, "TASK": 0.0, "LAK": 0.0}, {"member": "1.67% of the O sites (9.5×10²⁰ cm⁻³)", "note": "It takes the site O 4i, beside 3 Ga (1 of them tetrahedral).", "HSE06": -1.0, "r²SCAN": 1.0, "TASK": 1.0, "LAK": 1.0}, {"member": "2.78% of the O sites (1.6×10²¹ cm⁻³)", "note": "It takes the site O 4i, beside 3 Ga (1 of them tetrahedral).", "HSE06": -3.0, "r²SCAN": 1.0, "TASK": 1.0, "LAK": 1.0}, {"member": "5.56% of the O sites (3.2×10²¹ cm⁻³)", "note": "It takes the site O 4i, beside 3 Ga (1 of them tetrahedral).", "HSE06": 2.0, "r²SCAN": 7.0, "TASK": 8.0, "LAK": 7.0}], "agreement": {"margin": 8.0, "all methods": {"on_each_member's_sign": {"agree": 0, "disagree": 0, "too_close_to_tell": 4}, "on_each_pair's_order": {"agree": 0, "disagree": 0, "too_close_to_tell": 6}}, "TASK against r²SCAN": {"on_each_member's_sign": {"agree": 0, "disagree": 0, "too_close_to_tell": 4}, "on_each_pair's_order": {"agree": 0, "disagree": 0, "too_close_to_tell": 6}, "mean_difference": 0.25, "mean_absolute_difference_as_percent_of_the_mean_size": null, "mean_absolute_difference_in_changes_between_members_as_percent_of_their_mean_size": null}, "LAK against r²SCAN": {"on_each_member's_sign": {"agree": 0, "disagree": 0, "too_close_to_tell": 4}, "on_each_pair's_order": {"agree": 0, "disagree": 0, "too_close_to_tell": 6}, "mean_difference": 0.0, "mean_absolute_difference_as_percent_of_the_mean_size": null, "mean_absolute_difference_in_changes_between_members_as_percent_of_their_mean_size": null}, "HSE06 against r²SCAN": {"on_each_member's_sign": {"agree": 0, "disagree": 0, "too_close_to_tell": 3}, "on_each_pair's_order": {"agree": 0, "disagree": 0, "too_close_to_tell": 3}, "mean_difference": -3.67, "mean_absolute_difference_as_percent_of_the_mean_size": null, "mean_absolute_difference_in_changes_between_members_as_percent_of_their_mean_size": null}}}, {"quantity": "the rise of the vertical absorption edge with electrons, at the undoped lattice, in eV", "methods_and_checks": ["Plane-wave PAW calculations in VASP 6.6.1 (our patched build) of ordered supercells with the undoped lattice, on r²SCAN's structures (with rVV10 in a layered host), with no spin–orbit coupling. Our own script unfolds their bands onto the host's. None of these functionals has the carriers' dynamical screening, which narrows a real doped crystal's gap, and only the hybrid has part of their exchange. The rise of the absorption edge, or of the Fermi level over the valence edge, missed our check: for 10 donors in oxides and GaN, HSE06's was always above the measured one, by a median of 0.24 eV, or 82%, and the meta-GGAs' by 0.23 to 0.29 eV. It had the right order in 39 of the 41 pairs of one lab's samples that differ by over 0.05 eV."], "members": [{"member": "1.11% of the O sites (6.3×10²⁰ cm⁻³)", "note": "It takes the site O 4i, beside 3 Ga (1 of them tetrahedral).", "r²SCAN": 0.838, "TASK": 0.754, "LAK": 0.825}, {"member": "1.67% of the O sites (9.5×10²⁰ cm⁻³)", "note": "It takes the site O 4i, beside 3 Ga (1 of them tetrahedral).", "HSE06": 0.972, "r²SCAN": 1.04, "TASK": 0.94, "LAK": 1.029}, {"member": "2.78% of the O sites (1.6×10²¹ cm⁻³)", "note": "It takes the site O 4i, beside 3 Ga (1 of them tetrahedral).", "HSE06": 1.28, "r²SCAN": 1.356, "TASK": 1.231, "LAK": 1.35}, {"member": "5.56% of the O sites (3.2×10²¹ cm⁻³)", "note": "It takes the site O 4i, beside 3 Ga (1 of them tetrahedral).", "HSE06": 1.653, "r²SCAN": 1.791, "TASK": 1.591, "LAK": 1.797}], "agreement": {"margin": 0.03, "all methods": {"on_each_member's_sign": {"agree": 4, "disagree": 0}, "on_each_pair's_order": {"agree": 6, "disagree": 0}}, "TASK against r²SCAN": {"on_each_member's_sign": {"agree": 4, "disagree": 0}, "on_each_pair's_order": {"agree": 6, "disagree": 0}, "mean_difference": -0.127, "mean_absolute_difference_as_percent_of_the_mean_size": 10.1, "mean_absolute_difference_in_changes_between_members_as_percent_of_their_mean_size": 11.7}, "LAK against r²SCAN": {"on_each_member's_sign": {"agree": 4, "disagree": 0}, "on_each_pair's_order": {"agree": 6, "disagree": 0}, "mean_difference": -0.006, "mean_absolute_difference_as_percent_of_the_mean_size": 0.7, "mean_absolute_difference_in_changes_between_members_as_percent_of_their_mean_size": 2.0}, "HSE06 against r²SCAN": {"on_each_member's_sign": {"agree": 3, "disagree": 0}, "on_each_pair's_order": {"agree": 3, "disagree": 0}, "mean_difference": -0.094, "mean_absolute_difference_as_percent_of_the_mean_size": 6.7, "mean_absolute_difference_in_changes_between_members_as_percent_of_their_mean_size": 9.3}}}, {"quantity": "the lattice's mean linear strain over the dopants' density, in Å³", "methods_and_checks": ["r²SCAN in VASP 6.6.1 (our patched build): the stress of an ordered supercell, relaxed at the undoped lattice, over the host's stiffness. Against measured lattices, for 17 dopants in Si, Ge, diamond, GaAs, GaSb and two oxides, the median error in the strain over the dopants' density was 0.25 Å³, or 9%, with every sign right, which passed our check. In those oxides, Nb's in SrTiO₃ was 1% too large, and Sn's in In₂O₃ 37% too small. It has no layered host."], "members": [{"member": "1.11% of the O sites (6.3×10²⁰ cm⁻³)", "note": "It takes the site O 4i, beside 3 Ga (1 of them tetrahedral).", "r²SCAN": 5.45}, {"member": "1.67% of the O sites (9.5×10²⁰ cm⁻³)", "note": "It takes the site O 4i, beside 3 Ga (1 of them tetrahedral).", "r²SCAN": 5.43}, {"member": "2.78% of the O sites (1.6×10²¹ cm⁻³)", "note": "It takes the site O 4i, beside 3 Ga (1 of them tetrahedral).", "r²SCAN": 5.3}, {"member": "5.56% of the O sites (3.2×10²¹ cm⁻³)", "note": "It takes the site O 4i, beside 3 Ga (1 of them tetrahedral).", "r²SCAN": 5.46}]}]}